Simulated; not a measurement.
{"formula": "NaCdSb", "space_group": "Pnma", "property": "lattice thermal conductivity", "of": {"temperature_K": 300}, "method": {"name": "the phonons' Boltzmann equation with three-phonon, four-phonon and isotope scattering, and wave-like tunnelling between branches, on forces from r²SCAN+rVV10", "program": "The DFT code, phono3py 4.13 and FourPhonon 1.3, with our own scripts for the force constants", "known_error": "In our test of r²SCAN near 300 K on 7 crystals with such strongly damped phonons, it was typically a factor of 1.4 from the measured value, and mostly too low."}, "notes": ["The crystal is taken as perfectly ordered, and any mixing of its elements on one kind of site, as in a solid solution, would usually lower the conductivity, and greatly if their masses differ widely.", "The conductivity is a mean over directions, for the perfect lattice as it is at 0 K, whether or not that survives to this temperature.", "The force constants were fitted to the forces in 118 randomly displaced supercells, with Born charges found by perturbation theory with r²SCAN.", "The strongest bonds set the cubic forces' share, which says little of a loosely held atom.", "The carriers' medians are weighted by the heat that each mode carries, and that of the free path needn't be the product of the other two. These medians follow whichever modes still carry the heat, so more scattering can raise them.", "Branches are counted from the lowest at each wavevector.", "The phonons' mesh has 637 wavevectors, and a listed mode's share of the heat is that of all its equivalent wavevectors together. The modes nearest Γ also stand for the longer waves that the mesh misses, so their shares, and those of the lowest frequencies, depend on the mesh.", "Tunnelling between branches is in the conductivity, and is left out of the shares of the heat and of the medians.", "Wavevectors q are in the reciprocal axes of the conventional cell.", "The values leave out spin–orbit coupling.", "The remaining notes are on the crystal's structure and ground state.", "A real form can lie above another if it is made at high pressure or temperature. DFT can also misrank two forms, as r²SCAN puts rutile above anatase, and hcp Co above bcc.", "The ground state's two gaps alone don't show whether spin–orbit coupling has inverted the bands.", "With spin–orbit coupling a gap in r²SCAN+rVV10 is usually too narrow, unless the bands are inverted, so it needn't be nearer the real one than the gap without."], "caution": "Some of these results are doubtful; see the notes after them.", "structure": {"cell": {"a": 7.922, "b": 4.71, "c": 8.49}, "sites": [["Na", "4c", 0.0148, 0.25, 0.1806], ["Cd", "4c", 0.1495, 0.25, 0.5761], ["Sb", "4c", 0.2747, 0.25, 0.8943]], "relaxed_in": "r²SCAN+rVV10", "starting_structure": "a calculated one from the Materials Project"}, "values": {"conductivity_W_per_m_K": 1.0, "conductivity_by_axis_W_per_m_K": {"a": 0.73, "b": 1.1, "c": 1.3}, "isotopically_pure_conductivity_W_per_m_K": 1.0, "conductivity_in_100_nm_grains_W_per_m_K": 0.81, "conductivity_by_axis_within_one_100_nm_grain_W_per_m_K": {"a": 0.56, "b": 0.88, "c": 0.99}, "frequency_below_which_heat_is_carried_in_100_nm_grains_cm-1": {"50%": 35, "90%": 82}, "percent_of_heat_by_the_lowest_three_branches_in_100_nm_grains": 59, "lattice_thermal_diffusivity_mm2_per_s": 0.68, "isochoric_heat_capacity_MJ_per_m3_K": 1.53, "heat_carriers": {"median_free_path_nm": 18, "median_speed_km_per_s": 1.6, "median_lifetime_ps": 11, "percent_of_heat_capacity_that_carries_half_the_heat": 0.75}, "frequency_below_which_heat_is_carried_cm-1": {"50%": 28, "90%": 76}, "percent_of_heat_by_frequency_cm-1": {"0 to 20": 26, "20 to 40": 41, "40 to 60": 15, "60 to 80": 10, "80 to 100": 3, "100 to 120": 1, "over 120": 4}, "percent_of_heat_by_branch": {"1": 16, "2": 24, "3": 28, "4": 5, "5": 2, "6": 2, "7 to 36": 23}, "modes_that_carry_the_most_heat": [{"branch": 3, "at": "q = (0, 0, 1/7)", "equivalent_wavevectors": 2, "frequency_cm-1": 21, "speed_km_per_s": 3.6, "lifetime_ps": 54, "percent_of_heat": 5.9}, {"branch": 3, "at": "q = (0, 1/13, 0)", "equivalent_wavevectors": 2, "frequency_cm-1": 19, "speed_km_per_s": 3.3, "lifetime_ps": 48, "percent_of_heat": 4.3}, {"branch": 3, "at": "q = (1/7, 0, 1/7)", "equivalent_wavevectors": 4, "frequency_cm-1": 27, "speed_km_per_s": 3.2, "lifetime_ps": 22, "percent_of_heat": 3.2}, {"branch": 2, "at": "q = (0, 1/13, 1/7)", "equivalent_wavevectors": 4, "frequency_cm-1": 14, "speed_km_per_s": 1.7, "lifetime_ps": 74, "percent_of_heat": 3.1}, {"branch": 3, "at": "q = (1/7, 0, 0)", "equivalent_wavevectors": 2, "frequency_cm-1": 19, "speed_km_per_s": 3.0, "lifetime_ps": 35, "percent_of_heat": 2.9}, {"branch": 3, "at": "q = (1/7, 1/13, 1/7)", "equivalent_wavevectors": 8, "frequency_cm-1": 32, "speed_km_per_s": 3.1, "lifetime_ps": 11, "percent_of_heat": 2.8}, {"branch": 2, "at": "q = (1/7, 1/13, 0)", "equivalent_wavevectors": 4, "frequency_cm-1": 16, "speed_km_per_s": 1.9, "lifetime_ps": 46, "percent_of_heat": 2.3}, {"branch": 3, "at": "q = (0, 1/13, 1/7)", "equivalent_wavevectors": 4, "frequency_cm-1": 28, "speed_km_per_s": 3.5, "lifetime_ps": 14, "percent_of_heat": 2.3}], "heat_capacity_weighted_anharmonic_linewidth_percent_of_frequency": 4.6, "cubic_forces_at_classical_thermal_displacements_percent_of_harmonic": 28, "four_phonon_percent_of_heat_carrying_phonons_scattering": 11, "tunnelling_percent_of_conductivity": 14}, "ground_state": {"method": "r²SCAN+rVV10", "program": "dft", "energy_above_hull_meV_per_atom": 10, "magnetic_order": "none"}, "notes_on_the_results": {"notes": ["The conductivity would be 12% higher without four-phonon scattering, and unchanged in the relaxation-time approximation.", "Our own correction for the longest sound waves, which phono3py's mesh samples poorly, gives 13% of the conductivity.", "The grains' walls are taken to scatter every phonon. The conductivity in grains includes 0.14 W/(m K) of tunnelling, which was calculated again with the walls' scattering added to the modes' widths. The values by axis within one grain include tunnelling.", "Tunnelling isn't calculated again for the mean values without four-phonon scattering and with one isotope of each element, but is held at 0.14 W/(m K).", "By the fitted force constants, the lowest optical mode at Γ is 40 cm⁻¹, moving the atoms mostly along b, with 57% of its kinetic energy on Cd and 43% on Sb; and the lowest mode of the waves that double the cell, at q = (1/2, 0, 0), is 25 cm⁻¹, moving the atoms mostly along b, with 50% of its kinetic energy on Sb and 43% on Cd. Under 40 cm⁻¹ the fit can be off by tens of cm⁻¹, and can hide a weak instability. A mode can be low because its atoms are heavy, so these shares needn't show which atom is held most loosely.", "At 300 K its phonons are strongly damped. Heat then also shifts their frequencies, which is left out, and can change the value by a third or more.", "A separate calculation of its harmonic spectrum, by frozen waves, found no imaginary mode at its own wavevectors.", "The remaining notes are on the crystal's structure and ground state.", "The crystal lies 10 meV per atom above another structure of this formula, one from our own calculations in space group P6_3mc.", "In r²SCAN+rVV10, a gap as narrow as this crystal's is often half the real one, or less."]}, "run_times": {"this_property": ["Drawing of randomly displaced supercells: 1 s on 4 vCPUs (Intel Xeon).", "r²SCAN+rVV10 single point, 122 runs: from 13 s (36 atoms, 18 k-points) to 98 s (60 atoms, 40 k-points) on 16 vCPUs, summing to 76 min.", "r²SCAN DFPT permittivity and Born charges with their ground state (12 atoms, 128 k-points, 686-point k-mesh for the density and further k-points of its own for the field's response): 7.8 min on 16 vCPUs (Intel Xeon).", "phono3py and FourPhonon, phonon Boltzmann transport with three-phonon scattering and randomly sampled four-phonon processes, after a fit of force constants to given forces (12 atoms, 637 three-phonon q-points): 99 s on 16 vCPUs (AMD EPYC).", "Together these used 23 vCPU-hours."]}}